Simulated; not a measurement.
{"fragment": "CH2CH(CH2)O", "formula": "C3H5O", "face": "Ir(111)", "about": "Part of a network of reactions for the thermal atomic layer deposition of Ir on itself. The slab was cut from the crystal at rev-vdW-DF2's lattice (a = 3.859 Å), and is 11.1 Å thick, with its lowest 67% of atoms held. In rev-vdW-DF2's tests of this slab with Cl, CO and an adatom, a finer k-mesh than the energies' moved an energy of adsorption by up to 0.02 eV (1.0%), a wider cell (where the site was the same) by 0.05 eV (2.3%), and more held layers by 0.06 eV (2.9%), where the percentages are of those energies' mean size.", "method": "Plane-wave PAW DFT. rev-vdW-DF2 made the structures and vibrations, from starts that learned potentials proposed, and r²SCAN+rVV10, optB88-vdW and RPBE are single points on those structures. optB88-vdW is close kin to rev-vdW-DF2, so their agreement shows little, and RPBE has no dispersion, so it binds large fragments too weakly. A star marks what is adsorbed. Each fragment is alone in its cell on a clean face, where a film that grows is crowded and rough. Energies are electronic, with no zero-point energy unless they say so. The slab is Ir96, with its lowest 64 atoms held, in a cell of 1.03 nm² by 27.5 Å, with a dipole correction. Its k-mesh is 2×2 shifted for structures and 3×3 shifted for energies, which are extrapolated from a Gaussian smearing of 0.2 eV. Each energy had a search for lower electronic states. rev-vdW-DF2's also tested for a magnet, and the other methods have spin only where it found one. Free molecules and solids were relaxed in rev-vdW-DF2 too, in cells and meshes of their own, and each method has one cutoff for them and the slab. Atoms count as bonded within 1.22 times the sum of their covalent radii plus 0.1 Å, and hollows of different stacking aren't told apart. Wavenumbers are with the slab held still, so by the reduced mass the stretch of a bond to one of its atoms is too low, by up to about half where that atom is much the lighter.", "search": "The learned potential PET-MAD relaxed 112 starts, which were made by docking it at random sites. It then tried 64 changes to the lowest. Another learned potential relaxed 144 more starts. DFT relaxed 2 of the proposed structures.", "known_errors": ["Against 9 binding energies of H, O and small molecules on Ru, Rh and Ir, derived from measurements, the mean absolute error was 0.33 eV (29% of the mean size) in rev-vdW-DF2, 0.49 (43%) in r²SCAN+rVV10, 0.33 (29%) in optB88-vdW and 0.29 (25%) in RPBE. In rev-vdW-DF2, all of them were too strong. RPBE's error is mostly that of NH₃ and two alkanes, which it binds too weakly or not at all. In rev-vdW-DF2, 7 differences between them of over 0.2 eV (0.61 on average) were 25% off, and 100% had the right sign. So rev-vdW-DF2 missed our pass mark (0.2 eV and 25%, with differences under 50% off and 85% right in sign). Trends between faces are barely tested. No measured case had a halogen, a precursor or a large ligand, or was on Mo or a compound.", "A random 75 early fragments were searched again, about three times as hard and from another seed. In rev-vdW-DF2 that found a state over 0.1 eV lower (3% of a mean formation energy) in 6 of them, by at most 0.8 eV. The larger ones among them had had about 50 to 65 starts on PET-MAD, where later ones have 112."], "first_starts_that_became_something_else_on_PET-MAD": {"CH2C(CH2)O* + H*": 26, "cyclo[CH(O)CH2CH2]*": 6, "CH2CH2CHO*": 3, "CH3C(CH2)O*": 1, "others": 1}, "formation_energy_eV": {"reaction": "3 CH4(g) + H2O(g) → CH2CH(CH2)O* + 4.5 H2(g)", "rev-vdW-DF2": 2.44, "r²SCAN+rVV10": 2.57, "optB88-vdW": 2.41, "RPBE": 4.05, "range": "1.64 eV, 57% of their mean size (0.16 eV without RPBE)", "signs": "agree"}, "in_rev-vdW-DF2": {"bonded": "C to 1 Ir (×2); O to 1 Ir", "bonds_to_the_slab_Å": {"C1–Ir(s)": [2.11], "C6–Ir(s)": [2.12], "O9–Ir(s)": [1.96]}, "own_bonds_Å": {"C1–H2": 1.1, "C1–H3": 1.1, "C1–C4": 1.52, "C4–H5": 1.11, "C4–C6": 1.53, "C6–H7": 1.1, "C6–H8": 1.1, "C4–O9": 1.42}, "bader_charge_e": -0.53, "bader_charges_e": {"C1": -0.12, "H2": 0.02, "H3": 0.02, "C4": 0.51, "H5": 0.02, "C6": -0.12, "H7": 0.02, "H8": 0.02, "O9": -0.89}, "work_function_eV": {"clean": 5.75, "with_it": 5.31}, "d_band_centre_of_the_bonded_atoms_when_clean_eV": -2.13, "largest_move_of_a_slab_atom_Å": 0.1, "wavenumbers_cm-1": "126 136 156 361 400 440 495 501 697 703 738 825 912 943 1035 1087 1087 1129 1228 1257 1371 1387 2818 2936 2941 2990 2992", "poses_and_their_eV_above_it_on_the_structures_mesh": [["C to 1 Ir (×2); O to 1 Ir", 0.0], ["C to 1 Ir (×2); O to 2 Ir", 0.71]], "structure_Å": "C1 0.00 0.00 2.19; H2 0.89 0.53 2.55; H3 -0.01 -1.01 2.64; C4 -1.26 0.76 2.58; H5 -1.26 0.92 3.68; C6 -2.53 0.00 2.19; H7 -2.52 -1.01 2.63; H8 -3.42 0.53 2.55; O9 -1.26 2.07 2.04; Ir(s) 0.13 -0.19 0.09; Ir(s) -2.66 -0.19 0.09; Ir(s) -1.27 2.22 0.08"}, "run_times": ["a search for a fragment's poses with the learned potential PET-MAD (105 atoms): 765 s on 16 vCPUs (AMD EPYC).", "relaxations with a learned potential, and not DFT (105 atoms): 19 s on one shared H100.", "rev-vdW-DF2 relaxation of a slab, 3 runs (96 to 105 atoms): 58 to 210 s each on 16 vCPUs (AMD EPYC, Intel Xeon).", "rev-vdW-DF2 single point on a slab, with a search for lower electronic states, 3 runs (96 to 105 atoms): 30 to 769 s each on 16 vCPUs (AMD EPYC).", "r²SCAN+rVV10 single point on a slab, with a search for lower electronic states, 2 runs (96 to 105 atoms): 206 to 498 s each on 16 vCPUs (AMD EPYC).", "optB88-vdW single point on a slab, with a search for lower electronic states, 2 runs (96 to 105 atoms): 52 to 132 s each on 16 vCPUs (AMD EPYC).", "RPBE single point on a slab, with a search for lower electronic states, 2 runs (96 to 105 atoms): 39 to 97 s each on 16 vCPUs (AMD EPYC).", "rev-vdW-DF2 force constants of an adsorbate by finite differences in the DFT code, 2 runs (105 atoms): 812 to 874 s each on 16 vCPUs (AMD EPYC)."]}